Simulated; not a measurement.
{"formula": "FeTiO3", "space_group": "Cmcm", "property": "orbital make-up of the electronic states", "method": {"name": "r²SCAN+U (U = 2.5 eV on Fe and 1.4 eV on Ti), with Löwdin's projections of the states", "program": "our DFT code", "known_error": "In our tests on eleven compounds of Cr to Ni, VASP's U, which acts on other orbitals than our DFT code's, gave the d states 1 to 9 points more of the valence edge, in one made the lowest empty state another band's, and moved the d states' centre up by up to 0.4 eV and the anion's p down by up to 0.6 in the five where those were compared, while another choice of orbitals often changes a share by 10 to 60% of itself."}, "notes": ["Our DFT code projects the states on free atoms' orbitals, made orthogonal by Löwdin's method, and our own script averages over energy, so counts and shares are approximate.", "A shell's centre is the mean energy of the middle 80% of its filled states, over all its element's atoms, and its marks are the means around their 10% and 90% points. Its count includes its share of the bonds, so a formally empty shell has one too.", "What a shell has below the lowest energy that is counted, as in the 2s bands of N, O and F, is left out, so its count can be short.", "Energies are from the valence-band top, and states are counted down to −12 eV. A shell may have gaps between its marks, so its centre is a mean and needn't be a level. Weight in a distant band can pull a mark far out, and the centre too.", "The U lowers the filled states of the shell that it acts on and raises the empty ones, so these figures depend on its size.", "The shares of the highest filled and the lowest empty state are means over any states that are degenerate with them. Those within 0.3 eV can differ, since a flatter band nearby can outweigh that state.", "The rest of the states lies in shells that aren't named, such as most elements' outer s, or in no orbital, as between the atoms. Most metals' empty p shells aren't projected on, so their neighbours' counts and shares take in part of that weight.", "The remaining notes are on the crystal's structure and ground state.", "In our tests on oxides, the gap in r²SCAN with a U missed measured ones by 0.5 eV on average, and was about as often too wide as too narrow.", "r²SCAN+U can choose the wrong magnetic order, or give one to a crystal that really has none."], "caution": "The crystal's structure or ground state is in some doubt; see the notes after the results.", "values": {"filled_shells": {"Fe 3d": {"electrons_per_atom": 6.2, "centre_eV": -3.41, "lower_mark_eV": -6.1, "upper_mark_eV": -0.4}, "Ti 3d": {"electrons_per_atom": 2.0, "centre_eV": -4.63, "lower_mark_eV": -6.2, "upper_mark_eV": -2.5}, "O 2p": {"electrons_per_atom": 5.0, "centre_eV": -4.15, "lower_mark_eV": -6.1, "upper_mark_eV": -2.2}}, "shares_within_0.3_eV_of_the_valence_band_top_percent": {"Fe 3d": 92, "O 2p": 7, "Ti 3d": 1, "the rest": 1}, "shares_within_0.3_eV_of_the_conduction_band_bottom_percent": {"Ti 3d": 82, "O 2p": 9, "Fe 3d": 4, "the rest": 5}, "shares_of_the_highest_filled_state_percent": {"Fe 3d": 93, "O 2p": 6, "Ti 3d": 1, "the rest": 1}, "shares_of_the_lowest_empty_state_percent": {"Ti 3d": 74, "Fe 3d": 8, "O 2p": 6, "the rest": 11}}, "structure": {"cell": {"a": 5.331, "b": 10.402, "c": 5.334}, "sites": [["Fe", "4c", 0, 0.0875, 0.25], ["Ti", "4c", 0, 0.4348, 0.25], ["O", "4c", 0, 0.2695, 0.25], ["O", "8e", 0.2625, 0, 0]], "relaxed_in": "r²SCAN+U (U = 2.5 eV on Fe and 1.4 eV on Ti)", "starting_structure": "a calculated one from the Materials Project"}, "ground_state": {"method": "r²SCAN+U", "program": "our DFT code", "energy_above_hull_meV_per_atom": 76, "magnetic_order": "antiferromagnetic"}, "notes_on_the_results": {"notes": ["The remaining notes are on the crystal's structure and ground state.", "The crystal's relaxation began in space group P-1 with 10 atoms in the primitive cell, and ended within 0.03 Å of the higher symmetry of space group Cmcm.", "The crystal lies 76 meV per atom above another structure of this formula, one from the Materials Project in space group P-1.", "The electrons with a U may settle in several states, and this is the lowest that a search found in this cell."]}, "run_times": {"this_property": ["Our DFT code, r²SCAN+U single point with density of states (20 atoms, 75 k-points, 726-point k-mesh for the density of states, spin-polarised): 3.1 min on 16 vCPUs (AMD EPYC)."]}}